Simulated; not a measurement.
{"formula": "Na2Se", "space_group": "Fm-3m", "property": "relaxed structure and ground state", "method": {"name": "RPBE", "program": "dft", "in_general": "The crystal is relaxed with density functional theory in a plane-wave PAW code, using RPBE, a GGA functional, with spin. DFT starts from a learned potential's guess (PET-MAD or PET-OMat) where that lies near the starting structure, and from the starting structure too where the guess goes far. A few collinear magnetic orders are tried wherever a moment survives, and the relaxation keeps the starting symmetry unless such an order lowers it. All this is at 0 K, for perfectly ordered crystals, without zero-point energy, spin–orbit coupling, a Hubbard U or long-range dispersion forces."}, "values": {"volume_Å3_per_atom": 28.15, "density_g_per_cm3": 2.46, "formation_energy_eV_per_atom": -1.044, "band_gap_eV": 2.09, "least_direct_gap_eV": 2.09, "magnetic_order": "none"}, "structure": {"cell": {"a": 6.964}, "sites": [["Na", "8c", 0.25, 0.25, 0.25], ["Se", "4a", 0, 0, 0]], "relaxed_in": "RPBE", "starting_structure": "a measured one from the Crystallography Open Database", "before_relaxation": {"space_group": "Fm-3m", "cell": {"a": 6.809}, "sites": [["Na", "8c", 0.25, 0.25, 0.25], ["Se", "4a", 0, 0, 0]]}}, "measured": ["Measured at an unlisted temperature: a = 6.809 Å (Zintl et al., Zeitschrift für Elektrochemie und angewandte physikalische Chemie 40, 588, 1934; COD 1011378). Cells that old were often given in kX units, and so may be 0.2% too short. The relaxed volume is 7.0% larger."], "notes_on_the_results": {"notes": ["Relaxed Na₂Se: space group Fm-3m, 3 atoms in the primitive cell, 28.15 Å³ per atom, 2.46 g/cm³", "Neighbours: Na has 4 Se at 3.02 Å [NaSe₄ tetrahedron]. Se has 8 Na at 3.02 Å [SeNa₈ cube]. The shortest Na–Na distance is 3.48 Å.", "Formation energy: −1.044 eV per atom, from bcc Na (space group Im-3m) and trigonal Se (space group P3_121).", "Magnetism: no moments survive from a start with parallel spins.", "Band gap (RPBE): 2.09 eV, direct, at Γ."]}, "run_times": {"this_calculation": ["RPBE single point, 2 runs (3 atoms): 2 s (5×5×5 k-mesh, spin-polarised) and 2 s (432 k-points) on 4 vCPUs (Intel Xeon).", "RPBE relaxation (3 atoms, 5×5×5 k-mesh, 5 steps): 5 s on 4 vCPUs (Intel Xeon).", "RPBE single point with band energies, 2 runs (3 atoms, 5×5×5 k-mesh): 2 s (bands at 47 k-points) and 2 s (bands at 9 k-points) on 4 vCPUs (Intel Xeon).", "Together these used 52 vCPU-seconds."]}}